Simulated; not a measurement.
{"formula": "HfNbB3", "space_group": "Cmcm", "property": "relaxed structure and formation energy", "method": {"name": "r²SCAN", "program": "dft", "known_error": "On alloys and other crystals with few anions or none in our tests, it missed measured formation enthalpies by 0.05 eV per atom and volumes by 1.5% on average. Its competing phases and elements may have used any of our builds. Put on one zero, their energies agreed within 0.13 meV per atom in nine of ten, but about one magnetic run in fifty ended in another state."}, "notes": ["A learned potential took the relaxation's first steps, and DFT finished it. No distortion of lower symmetry was looked for, except any that an order of spins or orbitals brings, so the crystal may be unstable against one.", "The values with spin–orbit coupling rest on a further run, with no atom moved. All the others leave it out.", "The hull is built from a list of measured and predicted phases of these elements, in the same method. Most of those were relaxed by a learned potential and then loosely by DFT, which in a few left the potential's cell as it was.", "In our tests the cohesive energies of 22 transition metals missed by 0.4 eV per atom on average, and a compound carries its elements' errors in proportion.", "The states at the Fermi level are averaged over about 0.1 eV.", "A label such as B1 counts that element's sites, in the structure's order.", "The formation energy is relative to hcp Hf, bcc Nb and α-rhombohedral B.", "Our list of phases has no other structure of this formula, so none was compared."], "values": {"formation_energy_eV_per_atom": -0.969, "energy_above_hull_meV_per_atom": 13, "cohesive_energy_eV_per_atom": 7.24, "band_gap_eV": 0.0, "states_at_fermi_level_per_eV_per_atom": 0.14, "unenhanced_sommerfeld_coefficient_mJ_per_K2_per_mol_of_atoms": 0.34, "density_g_per_cm3": 9.62, "volume_Å3_per_atom": 10.49, "magnetic_order": "none", "formation_energy_with_spin_orbit_eV_per_atom": -0.97, "band_gap_with_spin_orbit_eV": 0.0, "states_at_fermi_level_with_spin_orbit_per_eV_per_atom": 0.14, "dimensions_of_bonding": 3, "is_polar": false, "nearest_neighbours_Å": {"B–B": 1.82, "Nb–B": 2.42, "Hf–B": 2.49}, "neighbours": {"Hf": "12 B (10 at 2.49 and 2 at 2.53 Å), 2 Nb at 3.07 Å and 6 Hf (4 at 3.16 and 2 at 3.39 Å)", "Nb": "7 B (2 at 2.42, 4 at 2.44 and 1 at 2.56 Å), 8 Nb (4 at 2.94, 2 at 3.16 and 2 at 3.39 Å) and 2 Hf at 3.07 Å", "B1": "3 B (1 at 1.82 and 2 at 1.85 Å), 2 Nb at 2.42 Å and 4 Hf at 2.49 Å", "B2": "3 B at 1.82 Å and 6 Hf at 2.49 Å", "B3": "2 B at 1.85 Å (117° apart), 5 Nb (4 at 2.44 and 1 at 2.56 Å) and 2 Hf at 2.53 Å"}, "lowest_mixture_of_other_formulas": [{"formula": "HfB2", "space_group": "P6/mmm", "share_of_atoms": 0.6, "formation_energy_eV_per_atom": -1.07, "structure_is_from": "the Materials Project"}, {"formula": "NbB", "space_group": "Cmcm", "share_of_atoms": 0.4, "formation_energy_eV_per_atom": -0.851, "structure_is_from": "the Materials Project"}], "energy_above_that_mixture_meV_per_atom": 13}, "structure": {"cell": {"a": 3.389, "b": 19.614, "c": 3.156}, "sites": [["Hf", "4c", 0, 0.0698, 0.25], ["Nb", "4c", 0, 0.796, 0.25], ["B", "4c", 0, 0.3838, 0.25], ["B", "4c", 0, 0.4767, 0.25], ["B", "4c", 0, 0.6654, 0.25]], "relaxed_in": "r²SCAN", "before_relaxation": {"source": "a calculated one, made by putting other elements into a structure from the Materials Project or the Crystallography Open Database and relaxing it with the learned potential PET-OMat", "space_group": "Cmcm", "cell": {"a": 3.404, "b": 19.666, "c": 3.165}, "sites": [["Hf", "4c", 0, 0.0697, 0.25], ["Nb", "4c", 0, 0.7961, 0.25], ["B", "4c", 0, 0.3838, 0.25], ["B", "4c", 0, 0.4767, 0.25], ["B", "4c", 0, 0.6648, 0.25]]}}, "notes_on_the_results": {"notes": ["The relaxed crystal is itself among the listed phases, one from Alexandria.", "No lower state came from starting with parallel spins.", "Its electrons could fill whole bands, but these overlap the next by at least 1.45 eV."]}, "run_times": {"relaxation_and_ground_state": ["r²SCAN single point, 5 runs (10 atoms): from 7 s (288 k-points, light settings) to 27 s (810 k-points) on 4 vCPUs (Intel Xeon), summing to 67 s.", "r²SCAN relaxation, 2 runs (10 atoms): 10 s (336 k-points, 6 steps) and 29 s (810 k-points, 4 steps) on 4 vCPUs.", "r²SCAN single point with band energies (10 atoms, 440 k-points, bands at 345 k-points): 16 s on 4 vCPUs (AMD EPYC 9R45).", "r²SCAN single point with density of states (10 atoms, 243 k-points, 1,944-point k-mesh for the density of states): 9 s on 4 vCPUs (AMD EPYC 9R45).", "r²SCAN+SOC single point with density of states (10 atoms, 243 k-points, 1,944-point k-mesh for the density of states): 41 s on 4 vCPUs (AMD EPYC 9R45).", "Together these used 11 vCPU-minutes."]}}